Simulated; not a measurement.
{"formula": "CaNi2Zn3", "space_group": "P6/mmm", "property": "Bader charges", "method": {"name": "r²SCAN, with Bader's analysis of the density", "program": "our DFT code", "known_error": "In our tests on over 100 crystals, our DFT code's and VASP's mean charges of an element differed by 0.01 e in the median, and by about 0.3 e at most, in perchlorates, where our DFT code's match a calculation with all the electrons."}, "notes": ["A Bader charge is not an oxidation state: in a salt it's usually smaller, and in an alloy it also counts how the atoms share the space.", "Our own script averages the atoms' charges, and gives any maximum of the density on a bond between two like atoms of a non-metal or metalloid to those atoms.", "Electrons between the atoms, as in an electride, count as an atom's unless the density has a maximum there.", "The remaining notes are on the crystal's structure and ground state.", "A crystal with this formula and space group has been made, but this one began from another, predicted structure, and needn't have the same arrangement of atoms."], "caution": "The crystal's structure or ground state is in some doubt; see the notes after the results.", "values": {"mean_charges_e": {"Ca": 1.37, "Ni": -0.5, "Zn": -0.12}, "mean_basin_volumes_Å3": {"Ca": 13.5, "Ni": 15.5, "Zn": 15.9}}, "structure": {"cell": {"a": 5.219, "c": 3.912}, "sites": [["Ca", "1a", 0, 0, 0], ["Ni", "2c", "1/3", "2/3", 0], ["Zn", "3g", 0.5, 0, 0.5]], "relaxed_in": "r²SCAN", "starting_structure": "a calculated one from the Open Quantum Materials Database"}, "ground_state": {"method": "r²SCAN", "program": "our DFT code", "energy_above_hull_meV_per_atom": 19, "magnetic_order": "none"}, "notes_on_the_results": {"notes": ["The remaining notes are on the crystal's structure and ground state.", "The crystal lies 19 meV per atom above another structure of this formula, one from the Materials Project in space group P6/mmm too but with its atoms arranged differently."]}, "run_times": {"this_property": ["Our DFT code, r²SCAN single point with Bader charges (6 atoms, 1,300 k-points): 18 s on 4 vCPUs (AMD EPYC)."]}}